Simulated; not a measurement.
{"formula": "MgZrSb", "space_group": "P4/nmm", "property": "relaxed structure and formation energy", "method": {"name": "r²SCAN", "program": "dft", "known_error": "On compounds other than oxides and halides in our tests, it missed measured formation enthalpies by 0.06 eV per atom and volumes by 1.6% on average. Its competing phases and elements may have used any of our builds. Put on one zero, their energies agreed within 0.13 meV per atom in nine of ten, but about one magnetic run in fifty ended in another state."}, "notes": ["A learned potential took the relaxation's first steps, and DFT finished it. No distortion of lower symmetry was looked for, except any that an order of spins or orbitals brings, so the crystal may be unstable against one.", "The values with spin–orbit coupling rest on a further run, with no atom moved. All the others leave it out.", "The hull is built from a list of measured and predicted phases of these elements, in the same method. Most of those were relaxed by a learned potential and then loosely by DFT, which in a few left the potential's cell as it was.", "In our tests the cohesive energies of 22 transition metals missed by 0.4 eV per atom on average, and a compound carries its elements' errors in proportion.", "The states at the Fermi level are averaged over about 0.1 eV.", "The formation energy is relative to hcp Mg, ω-Zr (lower in r²SCAN than its usual form) and rhombohedral Sb.", "Our list of phases has no other structure of this formula, so none was compared."], "values": {"formation_energy_eV_per_atom": -0.639, "energy_above_hull_meV_per_atom": 0, "cohesive_energy_eV_per_atom": 3.95, "band_gap_eV": 0.0, "states_at_fermi_level_per_eV_per_atom": 0.24, "unenhanced_sommerfeld_coefficient_mJ_per_K2_per_mol_of_atoms": 0.56, "density_g_per_cm3": 5.64, "volume_Å3_per_atom": 23.29, "magnetic_order": "none", "formation_energy_with_spin_orbit_eV_per_atom": -0.638, "band_gap_with_spin_orbit_eV": 0.0, "states_at_fermi_level_with_spin_orbit_per_eV_per_atom": 0.24, "dimensions_of_bonding": 3, "is_polar": false, "nearest_neighbours_Å": {"Mg–Sb": 2.88, "Zr–Sb": 3.04}, "neighbours": {"Mg": "5 Sb (1 at 2.88 and 4 at 3.08 Å) and 4 Zr at 3.24 Å", "Zr": "4 Sb at 3.04 Å, 4 Zr at 3.07 Å and 4 Mg at 3.24 Å", "Sb": "5 Mg (1 at 2.88 and 4 at 3.08 Å) and 4 Zr at 3.04 Å"}, "lowest_mixture_of_other_formulas": [{"formula": "Zr10Sb7", "space_group": "P-31m", "share_of_atoms": 0.567, "formation_energy_eV_per_atom": -0.831, "structure_is_from": "our own calculations"}, {"formula": "Mg3Sb2", "space_group": "Ia-3", "share_of_atoms": 0.25, "formation_energy_eV_per_atom": -0.517, "structure_is_from": "the Materials Project"}, {"formula": "Mg", "share_of_atoms": 0.183}], "energy_above_that_mixture_meV_per_atom": -38}, "structure": {"origin_choice": 2, "cell": {"a": 4.344, "c": 7.407}, "sites": [["Mg", "2c", 0.25, 0.25, 0.3237], ["Zr", "2a", 0.75, 0.25, 0], ["Sb", "2c", 0.25, 0.25, 0.7126]], "relaxed_in": "r²SCAN", "before_relaxation": {"source": "a calculated one from the Alexandria database", "space_group": "P4/nmm", "origin_choice": 2, "cell": {"a": 4.371, "c": 7.406}, "sites": [["Mg", "2c", 0.25, 0.25, 0.3212], ["Zr", "2a", 0.75, 0.25, 0], ["Sb", "2c", 0.25, 0.25, 0.7122]]}}, "notes_on_the_results": {"notes": ["The Mg₃Sb₂ in the mixture lies 21 meV per atom below its usual form, which is in space group P-3m1 (COD 1539534).", "The relaxed crystal is itself among the listed phases, one from Alexandria.", "No lower state came from starting with parallel spins. The first, coarse run had moments, which died in the relaxation.", "Its electrons could fill whole bands, but these overlap the next by at least 1.43 eV."]}, "run_times": {"relaxation_and_ground_state": ["The learned potential PET-MAD, first guess at the structure, which DFT may not use (6 atoms): 13 s on 4 vCPUs (Intel Xeon).", "r²SCAN single point (6 atoms, 64 k-points, spin-polarised): 11 s on 4 vCPUs (AMD EPYC).", "r²SCAN relaxation, 2 runs (6 atoms, 294 k-points, spin-polarised, 6 steps): 10 s each on 16 vCPUs (AMD EPYC).", "r²SCAN single point, 4 runs (6 atoms): from 8 s (216 k-points, light settings) to 13 s (640 k-points) on 4 vCPUs (AMD EPYC), summing to 42 s.", "r²SCAN single point with band energies (6 atoms, 384 k-points, bands at 165 k-points): 17 s on 4 vCPUs (AMD EPYC).", "r²SCAN single point with density of states (6 atoms, 128 k-points, 1,024-point k-mesh for the density of states): 16 s on 4 vCPUs (AMD EPYC).", "r²SCAN+SOC single point with density of states (6 atoms, 128 k-points, 1,024-point k-mesh for the density of states): 12 s on 16 vCPUs (AMD EPYC).", "Together these used 15 vCPU-minutes."]}}